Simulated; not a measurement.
{"formula": "ZnGa2Se4", "space_group": "I-4", "property": "relaxed structure and ground state", "method": {"name": "r²SCAN-L", "program": "VASP 6.6.1", "in_general": "The crystal is relaxed with density functional theory in VASP, a plane-wave PAW code, using r²SCAN-L, a meta-GGA functional that takes the density's Laplacian in place of the orbitals' kinetic energy, with spin. DFT starts from a learned potential's guess (PET-MAD or PET-OMat) where that lies near the starting structure, and from the starting structure too where the guess goes far. A few collinear magnetic orders are tried wherever a moment survives, and the relaxation keeps the starting symmetry unless such an order lowers it. All this is at 0 K, for perfectly ordered crystals, without zero-point energy, spin–orbit coupling, a Hubbard U or long-range dispersion forces. VASP gives the energies, forces and stresses, and our own optimiser moves the atoms and the cell, with the stress corrected for the finite cutoff. With moments it converges badly in VASP at these settings. In our tests on 16 small magnets a tenth of its runs failed, and only four crystals had a result after four or more hours on 16 CPUs. Four elements that it doesn't take here converged in it to energies that seem too low by over 0.1 eV per atom, and a compound could do the same.", "caveats": ["In our tests this functional took one or more elements, which it isn't run on, to energies that seem too low by over 0.1 eV per atom. A compound could do the same."]}, "values": {"volume_Å3_per_atom": 24.36, "density_g_per_cm3": 5.07, "formation_energy_eV_per_atom": -0.724, "band_gap_eV": 1.77, "least_direct_gap_eV": 1.77, "magnetic_order": "none"}, "structure": {"cell": {"a": 5.577, "c": 10.964}, "sites": [["Zn", "2a", 0, 0, 0], ["Ga", "2b", 0, 0, 0.5], ["Ga", "2c", 0, 0.5, 0.25], ["Se", "8g", 0.235, 0.2584, 0.6328]], "relaxed_in": "r²SCAN-L", "starting_structure": "a calculated one from the Materials Project", "before_relaxation": {"space_group": "I-4", "cell": {"a": 5.561, "c": 10.953}, "sites": [["Zn", "2a", 0, 0, 0], ["Ga", "2b", 0, 0, 0.5], ["Ga", "2c", 0, 0.5, 0.25], ["Se", "8g", 0.2357, 0.2572, 0.6322]]}}, "notes_on_the_results": {"notes": ["Relaxed ZnGa₂Se₄: space group I-4, 7 atoms in the primitive cell, 24.36 Å³ per atom, 5.07 g/cm³", "Neighbours: Zn has 4 Se at 2.47 Å [ZnSe₄ tetrahedron]. Ga1 has 4 Se at 2.43 Å [GaSe₄ tetrahedron]. Ga2 has 4 Se at 2.43 Å [GaSe₄ tetrahedron, angles 106 to 116°]. Se has 2 Ga at 2.43 Å and 1 Zn at 2.47 Å. The shortest Zn–Ga distance is 3.91 Å and Ga–Ga 3.91 Å.", "Formation energy: −0.724 eV per atom, from hcp Zn (space group P6_3/mmc), α-Ga (space group Cmce) and trigonal Se (space group P3_121).", "Magnetism: no moments survive from a start with parallel spins.", "Band gap (r²SCAN-L): 1.77 eV, direct, at Γ."]}, "run_times": {"this_calculation": ["VASP, r²SCAN-L single point, 2 runs (7 atoms): 77 s (32 k-points, spin-polarised, light settings) and 4.1 min (128 k-points) on 4 vCPUs.", "The learned potential PET-OMat, finite-difference Hessian to precondition DFT's relaxation (7 atoms): 8 s on 4 vCPUs (AMD EPYC).", "VASP, r²SCAN-L relaxation (7 atoms, 32 k-points, 3 steps): 2.1 min on 16 vCPUs (AMD EPYC).", "VASP, r²SCAN-L single point with band energies (7 atoms, 4×4×4 k-mesh, bands at 52 k-points): 1.9 min on 16 vCPUs (Intel Xeon).", "Together these used 86 vCPU-minutes."]}}